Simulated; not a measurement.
{"subject": "A step of wet etching: the Si–H bond of Si(NH₂)₃–H, attacked in water by H₂O₂, as an oxidant, with 3 further water molecules", "context": "The cluster is a free molecule that stands for one site of hydrogen-rich nitride or polysilazane, with no lattice to hold it. The etchant is met in peroxide baths. Clusters and etchants are crossed systematically, so this needn't be a workable etch, and one step's rate isn't a film's etch rate.", "cluster_smiles": "N[Si:1](N)(N)[H:2]", "etchant_smiles": "[OH:3][OH:4]", "numbered_atoms": "1 is the centre, 2 leaves it, and 3 or an atom like it attacks, and parts from 4. Protons on N, O, S and halogens are free to move, so the names are of the starting forms.", "total_charge": 0, "method": {"search": "A learned potential (OrbMol-v2), with a correction for the solvent that we fitted to DFT, searched at random for the complexes, intermediates and saddles, with protons passing directly or by way of the other molecules. It kept only paths on which the named etchant breaks the named bond, though a water may bind the centre too, and which leave the cluster's other bonds whole. So an attack by another of the molecules, on another bond or on a capping group may be faster. Most of that search ran on a quicker network that we taught to copy the potential, which then refined the lowest. All structures are closed shells, so no path by way of radicals, or of the solid's own electrons and holes, was searched.", "structures_and_vibrations": "B3LYP-D4 in PySCF, in a C-PCM continuum of water with SMD's radii (but at least 2 Å for metals), then converged the lowest candidates, followed each saddle downhill to both its ends by relaxations in short steps, and gave the vibrations, by differences of its forces. Its basis is def2-SVP on H to F, and def2-TZVP on heavier atoms without the main groups' f functions, with diffuse functions on N, chalcogens and halogens. Every structure, vibration and energy here is from DFT or beyond. ", "energies": "Final energies are single points by PySCF, in the def2-TZVPD basis with density fitting, in SMD's continuum of water at 25 °C, with SMD18's radii for Br and I and at least 2 Å for each metal. Elements past Kr have def2's scalar-relativistic core potentials, and there is no other relativity, no spin–orbit coupling and no counterpoise correction. The second continuum is C-PCM, with 1.2 times the van der Waals radii (1.32 Å for H, and at least 2.4 Å for metals) and no surface tensions. The values in a vacuum are on the same structures. There most ions with two or more negative charges don't bind their last electrons, which only the basis holds in. CCSD(T) is a composite estimate of its basis limit in a vacuum, with ωB97M-V's solvation energy added: Hartree–Fock in quadruple zeta, MP2's correlation extrapolated from triple and quadruple zeta (both by PySCF), and Psi4's DLPNO-CCSD(T) less its local MP2 in triple zeta, with its normal cut-offs, but for a tight one on pairs and looser ones on triples. The bases are jun-cc-pV(n+d)Z for H, B to F and Al to Cl, cc-pwCVnZ for the d block, and aug-cc-pwCVnZ less its highest diffuse shell for the heavier p block, with core potentials from Cu on. The d block's outer cores and the heavier p block's d shells are correlated, and other cores are frozen. On 14 small reactions of ours, the local approximation was 0.014 eV (0.6% of their mean size) from canonical CCSD(T) on average, and at most 0.04 eV (3%), and bound every complex a little too weakly.", "charges_and_bond_orders": "Charges, Wiberg's bond orders (both in intrinsic atomic orbitals) and frontier levels are ωB97M-V's in SMD. Atoms are numbered by their lines in that point's own structure, and angles are in degrees.", "free_energies": "A free energy adds to each method's energy the zero-point and thermal terms of a rigid rotor and harmonic oscillator, with Grimme's free-rotor entropy for soft modes, at 1 mol/L. Each state is the lowest arrangement that was found for it, with no symmetry number or entropy of conformers, so values are for one bond. Changes of conformer and of hydrogen bonds, the moves of protons away from an intermediate's centre or within the reactants' and products' complexes, and a metal's uptake of water are all taken to be fast.", "barriers_and_rates": "The barrier is the largest rise in free energy along the path, from the separate reactants, their complex, or any intermediate that is reached before that rise's top. B3LYP-D4, with estimated thermal terms, judges which minima off the path are so reached. But where such a minimum seemed deep enough to raise the barrier, and its way in lay within about 30 kJ/mol of that top, ωB97M-V at 25 °C settles it for all methods. Every method's barrier is along the path that is lowest by ωB97M-V, which needn't be its own lowest. Rates are Eyring's, with no tunnelling or recrossing. The continuum is that of pure water at 25 °C at every temperature, which is a rough stand-in for a hot or concentrated bath, and its own entropy is counted in the energy. Bringing molecules together costs a gas's entropy here, so a barrier from the separate reactants probably grows too fast with temperature, by roughly 15 kJ/mol in 100 K, and these rates give no reliable activation energy."}, "known_errors": "These calculations missed their check against measurements, in every method. On 31 measured rates of molecules in water, ωB97M-V's barriers are 13 kJ/mol (17%) off on average, which is over a hundredfold in rate. It orders 49 of 53 clearly different pairs of molecules' rates rightly, but its differences are about as far off as the measured ones are large. Against 19 etch rates of Si, Ge and their compounds, each taken as one site's barrier, it's 27 kJ/mol (30%) off, and orders only 16 of 21 clear pairs rightly, so it doesn't predict selectivities. Its 22 activation energies are 30 kJ/mol (51%) too low on average. No molecule tested an oxidation, fluoride's attack on Si, or any bond of Si or Ge but Si–O, and nothing tested HfO₂, ZrO₂, a low-k film or any III–V compound but AlN. For Si–Si and Si–H bonds, ωB97M-V's barriers are 4 kJ/mol (5%) off on average against five etch rates of silicon, in baths with no oxidant. In our oxidations by peroxides, ωB97M-V is on average 14 kJ/mol (about 12% of the barrier) above CCSD(T) at 100 highest saddles whose O–O is over 1.7 Å, by up to 49, but on average level with it at 292 shorter ones. So a barrier with a long O–O is probably too high, and its choice between two mechanisms with unlike O–O lengths is unreliable. The products' complex is the lowest oxidised form that was found, which may lie further steps beyond the last saddle. In our own tests, three new searches in place of the one, with an earlier and less thorough way of following them up, moved 102 barriers by 4 kJ/mol (6%) on average, 13 of them by over 10, and by at most 26. Converging and vibrating the structures again in a triple-zeta basis on every atom moved 21 smaller cases' barriers by 1.2 kJ/mol (1.4%) on average, and by at most 4. The forces leave out the grid's response. Adding it, on a finer grid, moved 34 structures' free energies by 0.3 kJ/mol on average (0.4% of a typical barrier), and by at most 3.", "separate_reactants": {"about": "The zero of every level is the cluster alone at 1 mol/L, and the etchant together with its waters at 1 mol/L, each in the continuum.", "cluster": {"centre": "Si2", "centre's_charge": 1.52, "centre's_neighbours": [{"atoms": "Si2–H7", "group": "H, which leaves", "length_ang": 1.49, "bond_order": 0.83, "charge": -0.24}, {"atoms": "Si2–N1", "group": "NH₂", "length_ang": 1.724, "bond_order": 0.82, "charge": -1.06, "hydrogen_bonds_accepted": 0, "angle_from_the_leaving_atom": 104}, {"atoms": "Si2–N3", "group": "NH₂", "length_ang": 1.716, "bond_order": 0.82, "charge": -1.06, "hydrogen_bonds_accepted": 0, "angle_from_the_leaving_atom": 119}, {"atoms": "Si2–N4", "group": "NH₂", "length_ang": 1.724, "bond_order": 0.82, "charge": -1.06, "hydrogen_bonds_accepted": 0, "angle_from_the_leaving_atom": 104}], "highest_filled_eV": -9.31, "lowest_empty_eV": 1.067}, "etchant_with_its_waters": {"molecules": "H₂O₂ + 3 H₂O", "highest_filled_eV": -10.452}}, "mechanism": "oxidation in several steps", "lowest_path_found": [{"point": "the reactants' complex", "molecules": "SiH₇N₃ + H₂O₂ + 3 H₂O", "free_energy_at_25_C_kJ_per_mol": {"ωB97M-V": 15.0, "PBE0-D3(BJ)": 4.0, "r²SCAN-D4": 4.1, "LC-ωPBE-D3(BJ)": 11.8, "CCSD(T)": 18.9, "ωB97M-V in C-PCM": 22.5}, "energy_without_thermal_terms_by_ωB97M-V_kJ_per_mol": -44.0, "centre": "Si2", "centre's_charge": 1.54, "centre's_neighbours": [{"atoms": "Si2–H5", "group": "H, which leaves", "length_ang": 1.486, "bond_order": 0.85, "charge": -0.21}, {"atoms": "Si2–N1", "group": "NH₂", "length_ang": 1.74, "bond_order": 0.77, "charge": -1.01, "hydrogen_bonds_accepted": 1, "angle_from_the_leaving_atom": 113}, {"atoms": "Si2–N3", "group": "NH₂", "length_ang": 1.737, "bond_order": 0.77, "charge": -1.02, "hydrogen_bonds_accepted": 1, "angle_from_the_leaving_atom": 113}, {"atoms": "Si2–N4", "group": "NH₂", "length_ang": 1.72, "bond_order": 0.83, "charge": -1.02, "hydrogen_bonds_accepted": 1, "angle_from_the_leaving_atom": 105}], "imaginary_modes_counted_as_real_per_cm": ["13i"]}, {"point": "saddle 1", "what": "Between the two ends of its descents, Si2–O6 forms.", "unstable_mode_per_cm": "29i", "that_mode_mostly_changes": ["Si2–O6"], "free_energy_at_25_C_kJ_per_mol": {"ωB97M-V": 55.6, "PBE0-D3(BJ)": 50.6, "r²SCAN-D4": 44.3, "LC-ωPBE-D3(BJ)": 53.1, "CCSD(T)": 63.0, "ωB97M-V in C-PCM": 61.5}, "energy_without_thermal_terms_by_ωB97M-V_kJ_per_mol": 3.9, "centre": "Si2", "centre's_charge": 1.53, "centre's_neighbours": [{"atoms": "Si2–H5", "group": "H, which leaves", "length_ang": 1.471, "bond_order": 0.86, "charge": -0.19}, {"atoms": "Si2–N1", "group": "NH₂", "length_ang": 1.701, "bond_order": 0.88, "charge": -1.05, "hydrogen_bonds_accepted": 0, "angle_from_the_leaving_atom": 107}, {"atoms": "Si2–N3", "group": "NH₃", "length_ang": 1.844, "bond_order": 0.55, "charge": -0.8, "hydrogen_bonds_accepted": 0, "angle_from_the_leaving_atom": 105}, {"atoms": "Si2–N4", "group": "NH₂", "length_ang": 1.698, "bond_order": 0.87, "charge": -1.04, "hydrogen_bonds_accepted": 0, "angle_from_the_leaving_atom": 123}, {"atoms": "Si2–O6", "group": "O(O)", "length_ang": 2.902, "bond_order": 0.07, "charge": -0.57, "hydrogen_bonds_accepted": 2, "angle_from_the_leaving_atom": 69}], "other_imaginary_modes_counted_as_real_per_cm": ["83i"]}, {"point": "intermediate 1", "what": "an adduct", "molecules": "SiH₉N₃O₂ + 3 H₂O", "free_energy_at_25_C_kJ_per_mol": {"ωB97M-V": -13.0, "PBE0-D3(BJ)": -15.6, "r²SCAN-D4": -25.9, "LC-ωPBE-D3(BJ)": -12.9, "CCSD(T)": -10.1, "ωB97M-V in C-PCM": -9.0}, "energy_without_thermal_terms_by_ωB97M-V_kJ_per_mol": -84.7, "centre": "Si2", "centre's_charge": 1.5, "centre's_neighbours": [{"atoms": "Si2–H5", "group": "H, which leaves", "length_ang": 1.489, "bond_order": 0.8, "charge": -0.25}, {"atoms": "Si2–N1", "group": "NH₂", "length_ang": 1.723, "bond_order": 0.82, "charge": -1.04, "hydrogen_bonds_accepted": 0, "angle_from_the_leaving_atom": 120}, {"atoms": "Si2–N3", "group": "NH₃", "length_ang": 2.037, "bond_order": 0.39, "charge": -0.77, "hydrogen_bonds_accepted": 0, "angle_from_the_leaving_atom": 86}, {"atoms": "Si2–N4", "group": "NH₂", "length_ang": 1.758, "bond_order": 0.73, "charge": -1.01, "hydrogen_bonds_accepted": 1, "angle_from_the_leaving_atom": 116}, {"atoms": "Si2–O7", "group": "O(O)", "length_ang": 1.791, "bond_order": 0.53, "charge": -0.55, "hydrogen_bonds_accepted": 1, "angle_from_the_leaving_atom": 85}]}, {"point": "saddle 2", "what": "Between the two ends of its descents, H11 moves from O6 to N1.", "unstable_mode_per_cm": "921i", "that_mode_mostly_changes": ["N1–H11", "O6–H11"], "free_energy_at_25_C_kJ_per_mol": {"ωB97M-V": 7.8, "PBE0-D3(BJ)": -6.4, "r²SCAN-D4": -17.0, "LC-ωPBE-D3(BJ)": 1.2, "CCSD(T)": 11.5, "ωB97M-V in C-PCM": 10.2}, "energy_without_thermal_terms_by_ωB97M-V_kJ_per_mol": -56.5, "centre": "Si2", "centre's_charge": 1.5, "centre's_neighbours": [{"atoms": "Si2–H5", "group": "H, which leaves", "length_ang": 1.486, "bond_order": 0.82, "charge": -0.24}, {"atoms": "Si2–N1", "group": "NH₂", "length_ang": 1.86, "bond_order": 0.58, "charge": -0.92, "hydrogen_bonds_accepted": 1, "angle_from_the_leaving_atom": 95}, {"atoms": "Si2–N3", "group": "NH₃", "length_ang": 2.004, "bond_order": 0.42, "charge": -0.77, "hydrogen_bonds_accepted": 0, "angle_from_the_leaving_atom": 88}, {"atoms": "Si2–N4", "group": "NH₂", "length_ang": 1.739, "bond_order": 0.78, "charge": -1.01, "hydrogen_bonds_accepted": 1, "angle_from_the_leaving_atom": 122}, {"atoms": "Si2–O7", "group": "O(O)", "length_ang": 1.73, "bond_order": 0.65, "charge": -0.6, "hydrogen_bonds_accepted": 0, "angle_from_the_leaving_atom": 116}], "other_changing_bonds": [{"atoms": "N1–H11", "length_ang": 1.321, "bond_order": 0.4}, {"atoms": "O6–H11", "length_ang": 1.182, "bond_order": 0.45}]}, {"point": "intermediate 2", "what": "an adduct", "molecules": "SiH₉N₃O₂ + 3 H₂O", "free_energy_at_25_C_kJ_per_mol": {"ωB97M-V": 1.1, "PBE0-D3(BJ)": -6.0, "r²SCAN-D4": -17.1, "LC-ωPBE-D3(BJ)": -4.4, "CCSD(T)": 6.0, "ωB97M-V in C-PCM": 13.8}, "energy_without_thermal_terms_by_ωB97M-V_kJ_per_mol": -70.4, "centre": "Si2", "centre's_charge": 1.51, "centre's_neighbours": [{"atoms": "Si2–H5", "group": "H, which leaves", "length_ang": 1.483, "bond_order": 0.82, "charge": -0.23}, {"atoms": "Si2–N1", "group": "NH₂", "length_ang": 1.732, "bond_order": 0.79, "charge": -1.02, "hydrogen_bonds_accepted": 1, "angle_from_the_leaving_atom": 121}, {"atoms": "Si2–N3", "group": "NH₃", "length_ang": 1.948, "bond_order": 0.47, "charge": -0.76, "hydrogen_bonds_accepted": 0, "angle_from_the_leaving_atom": 90}, {"atoms": "Si2–N4", "group": "NH₃", "length_ang": 1.984, "bond_order": 0.44, "charge": -0.76, "hydrogen_bonds_accepted": 0, "angle_from_the_leaving_atom": 89}, {"atoms": "Si2–O7", "group": "O(O)", "length_ang": 1.684, "bond_order": 0.72, "charge": -0.61, "hydrogen_bonds_accepted": 0, "angle_from_the_leaving_atom": 117}]}, {"point": "saddle 3", "what": "Between the two ends of its descents, Si2–O9 forms.", "unstable_mode_per_cm": "81i", "that_mode_mostly_changes": ["Si2–O9"], "free_energy_at_25_C_kJ_per_mol": {"ωB97M-V": 52.8, "PBE0-D3(BJ)": 48.5, "r²SCAN-D4": 33.0, "LC-ωPBE-D3(BJ)": 51.9, "CCSD(T)": 60.8, "ωB97M-V in C-PCM": 58.5}, "energy_without_thermal_terms_by_ωB97M-V_kJ_per_mol": -24.1, "centre": "Si2", "centre's_charge": 1.47, "centre's_neighbours": [{"atoms": "Si2–H5", "group": "H, which leaves", "length_ang": 1.504, "bond_order": 0.79, "charge": -0.25}, {"atoms": "Si2–N1", "group": "NH₂", "length_ang": 1.76, "bond_order": 0.76, "charge": -1.05, "hydrogen_bonds_accepted": 0, "angle_from_the_leaving_atom": 94}, {"atoms": "Si2–N3", "group": "NH₃", "length_ang": 1.932, "bond_order": 0.47, "charge": -0.77, "hydrogen_bonds_accepted": 0, "angle_from_the_leaving_atom": 97}, {"atoms": "Si2–N4", "group": "NH₃", "length_ang": 1.937, "bond_order": 0.46, "charge": -0.78, "hydrogen_bonds_accepted": 0, "angle_from_the_leaving_atom": 171}, {"atoms": "Si2–O7", "group": "O(O)", "length_ang": 1.752, "bond_order": 0.63, "charge": -0.62, "hydrogen_bonds_accepted": 0, "angle_from_the_leaving_atom": 84}, {"atoms": "Si2–O9", "group": "OH₂", "length_ang": 2.338, "bond_order": 0.19, "charge": -0.74, "hydrogen_bonds_accepted": 0, "angle_from_the_leaving_atom": 89}]}, {"point": "intermediate 3", "what": "an adduct", "molecules": "SiH₁₁N₃O₃ + 2 H₂O", "free_energy_at_25_C_kJ_per_mol": {"ωB97M-V": 52.6, "PBE0-D3(BJ)": 42.7, "r²SCAN-D4": 27.0, "LC-ωPBE-D3(BJ)": 46.2, "CCSD(T)": 61.5, "ωB97M-V in C-PCM": 62.8}, "energy_without_thermal_terms_by_ωB97M-V_kJ_per_mol": -27.2, "centre": "Si2", "centre's_charge": 1.48, "centre's_neighbours": [{"atoms": "Si2–H5", "group": "H, which leaves", "length_ang": 1.503, "bond_order": 0.78, "charge": -0.28}, {"atoms": "Si2–N1", "group": "NH₂", "length_ang": 1.815, "bond_order": 0.66, "charge": -0.98, "hydrogen_bonds_accepted": 1, "angle_from_the_leaving_atom": 93}, {"atoms": "Si2–N3", "group": "NH₃", "length_ang": 1.963, "bond_order": 0.46, "charge": -0.77, "hydrogen_bonds_accepted": 0, "angle_from_the_leaving_atom": 89}, {"atoms": "Si2–N4", "group": "NH₃", "length_ang": 2.004, "bond_order": 0.43, "charge": -0.76, "hydrogen_bonds_accepted": 0, "angle_from_the_leaving_atom": 91}, {"atoms": "Si2–O7", "group": "O(O)", "length_ang": 1.751, "bond_order": 0.6, "charge": -0.64, "hydrogen_bonds_accepted": 0, "angle_from_the_leaving_atom": 178}, {"atoms": "Si2–O9", "group": "OH₂", "length_ang": 1.972, "bond_order": 0.38, "charge": -0.72, "hydrogen_bonds_accepted": 0, "angle_from_the_leaving_atom": 88}]}, {"point": "saddle 4", "what": "Between the two ends of its descents, H17 moves from O10 to O6 and H24 moves from O9 to O10.", "unstable_mode_per_cm": "562i", "that_mode_mostly_changes": ["O6–H17", "O10–H17"], "free_energy_at_25_C_kJ_per_mol": {"ωB97M-V": 46.5, "PBE0-D3(BJ)": 34.4, "r²SCAN-D4": 17.1, "LC-ωPBE-D3(BJ)": 38.1, "CCSD(T)": 56.3, "ωB97M-V in C-PCM": 54.6}, "energy_without_thermal_terms_by_ωB97M-V_kJ_per_mol": -25.9, "note": "By ωB97M-V, with the thermal terms, it lies under a neighbouring minimum, and so is no barrier from that side.", "centre": "Si2", "centre's_charge": 1.48, "centre's_neighbours": [{"atoms": "Si2–H5", "group": "H, which leaves", "length_ang": 1.503, "bond_order": 0.78, "charge": -0.28}, {"atoms": "Si2–N1", "group": "NH₂", "length_ang": 1.815, "bond_order": 0.66, "charge": -0.98, "hydrogen_bonds_accepted": 1, "angle_from_the_leaving_atom": 93}, {"atoms": "Si2–N3", "group": "NH₃", "length_ang": 1.969, "bond_order": 0.46, "charge": -0.77, "hydrogen_bonds_accepted": 0, "angle_from_the_leaving_atom": 88}, {"atoms": "Si2–N4", "group": "NH₃", "length_ang": 2.011, "bond_order": 0.42, "charge": -0.76, "hydrogen_bonds_accepted": 0, "angle_from_the_leaving_atom": 90}, {"atoms": "Si2–O7", "group": "O(O)", "length_ang": 1.76, "bond_order": 0.58, "charge": -0.63, "hydrogen_bonds_accepted": 0, "angle_from_the_leaving_atom": 179}, {"atoms": "Si2–O9", "group": "OH₂", "length_ang": 1.938, "bond_order": 0.4, "charge": -0.73, "hydrogen_bonds_accepted": 0, "angle_from_the_leaving_atom": 89}], "other_changing_bonds": [{"atoms": "O6–H17", "length_ang": 1.281, "bond_order": 0.37}, {"atoms": "O9–H24", "length_ang": 1.039, "bond_order": 0.63}, {"atoms": "O10–H17", "length_ang": 1.153, "bond_order": 0.49}, {"atoms": "O10–H24", "length_ang": 1.51, "bond_order": 0.21}]}, {"point": "intermediate 4", "what": "an adduct", "molecules": "SiH₁₁N₃O₃ + 2 H₂O", "free_energy_at_25_C_kJ_per_mol": {"ωB97M-V": -22.4, "PBE0-D3(BJ)": -25.8, "r²SCAN-D4": -40.4, "LC-ωPBE-D3(BJ)": -25.1, "CCSD(T)": -19.3, "ωB97M-V in C-PCM": -17.2}, "energy_without_thermal_terms_by_ωB97M-V_kJ_per_mol": -97.8, "centre": "Si2", "centre's_charge": 1.5, "centre's_neighbours": [{"atoms": "Si2–H5", "group": "H, which leaves", "length_ang": 1.517, "bond_order": 0.76, "charge": -0.28}, {"atoms": "Si2–N1", "group": "NH₃", "length_ang": 2.001, "bond_order": 0.42, "charge": -0.76, "hydrogen_bonds_accepted": 0, "angle_from_the_leaving_atom": 91}, {"atoms": "Si2–N3", "group": "NH₃", "length_ang": 2.001, "bond_order": 0.42, "charge": -0.76, "hydrogen_bonds_accepted": 0, "angle_from_the_leaving_atom": 91}, {"atoms": "Si2–N4", "group": "NH₂", "length_ang": 1.829, "bond_order": 0.61, "charge": -0.98, "hydrogen_bonds_accepted": 1, "angle_from_the_leaving_atom": 172}, {"atoms": "Si2–O7", "group": "O(O)", "length_ang": 1.836, "bond_order": 0.51, "charge": -0.6, "hydrogen_bonds_accepted": 0, "angle_from_the_leaving_atom": 81}, {"atoms": "Si2–O9", "group": "OH", "length_ang": 1.752, "bond_order": 0.58, "charge": -0.97, "hydrogen_bonds_accepted": 0, "angle_from_the_leaving_atom": 94}]}, {"point": "saddle 5", "what": "Between the two ends of its descents, H5–O7 forms, Si2–H5 breaks, O6–O7 breaks and H18 moves from O9 to O6.", "unstable_mode_per_cm": "676i", "that_mode_mostly_changes": ["H5–O7", "O6–O7"], "free_energy_at_25_C_kJ_per_mol": {"ωB97M-V": 30.2, "PBE0-D3(BJ)": 12.0, "r²SCAN-D4": -28.4, "LC-ωPBE-D3(BJ)": 44.9, "CCSD(T)": 19.6, "ωB97M-V in C-PCM": 36.5}, "energy_without_thermal_terms_by_ωB97M-V_kJ_per_mol": -33.2, "centre": "Si2", "centre's_charge": 1.6, "centre's_neighbours": [{"atoms": "Si2–H5", "group": "H, which leaves", "length_ang": 1.604, "bond_order": 0.52, "charge": -0.19}, {"atoms": "Si2–N1", "group": "NH₃", "length_ang": 2.008, "bond_order": 0.41, "charge": -0.76, "hydrogen_bonds_accepted": 0, "angle_from_the_leaving_atom": 89}, {"atoms": "Si2–N3", "group": "NH₂", "length_ang": 1.792, "bond_order": 0.67, "charge": -1.0, "hydrogen_bonds_accepted": 1, "angle_from_the_leaving_atom": 99}, {"atoms": "Si2–N4", "group": "NH₃", "length_ang": 1.981, "bond_order": 0.43, "charge": -0.76, "hydrogen_bonds_accepted": 0, "angle_from_the_leaving_atom": 90}, {"atoms": "Si2–O7", "group": "O(O)", "length_ang": 1.741, "bond_order": 0.58, "charge": -0.59, "hydrogen_bonds_accepted": 0, "angle_from_the_leaving_atom": 61}, {"atoms": "Si2–O9", "group": "OH", "length_ang": 1.706, "bond_order": 0.63, "charge": -0.96, "hydrogen_bonds_accepted": 0, "angle_from_the_leaving_atom": 160}], "other_changing_bonds": [{"atoms": "H5–O7", "length_ang": 1.701, "bond_order": 0.23}, {"atoms": "O6–O7", "length_ang": 1.736, "bond_order": 0.67}]}, {"point": "the products' complex", "molecules": "SiH₉N₃O₂ + 3 H₂O", "free_energy_at_25_C_kJ_per_mol": {"ωB97M-V": -460.5, "PBE0-D3(BJ)": -460.8, "r²SCAN-D4": -471.8, "LC-ωPBE-D3(BJ)": -468.2, "CCSD(T)": -468.1, "ωB97M-V in C-PCM": -445.5}, "energy_without_thermal_terms_by_ωB97M-V_kJ_per_mol": -532.9, "centre": "Si2", "centre's_charge": 1.77, "centre's_neighbours": [{"atoms": "Si2–H5", "group": "H(O), which leaves", "length_ang": 2.824, "bond_order": 0, "charge": 0.37}, {"atoms": "Si2–N1", "group": "NH₃", "length_ang": 1.992, "bond_order": 0.41, "charge": -0.76, "hydrogen_bonds_accepted": 0}, {"atoms": "Si2–N3", "group": "NH₃", "length_ang": 2.021, "bond_order": 0.4, "charge": -0.77, "hydrogen_bonds_accepted": 0}, {"atoms": "Si2–N4", "group": "NH₂", "length_ang": 1.751, "bond_order": 0.74, "charge": -1.02, "hydrogen_bonds_accepted": 1}, {"atoms": "Si2–O7", "group": "O", "length_ang": 1.602, "bond_order": 0.91, "charge": -1.09, "hydrogen_bonds_accepted": 1}, {"atoms": "Si2–O9", "group": "OH", "length_ang": 1.684, "bond_order": 0.69, "charge": -0.93, "hydrogen_bonds_accepted": 0}]}], "another_path": {"mechanism": "oxidation in several steps", "points": ["the reactants' complex", "saddle 1", "intermediate 1", {"point": "saddle 6", "what": "Between the two ends of its descents, H5–O6 forms, Si2–H5 breaks, O6–O7 breaks, H15 moves from N4 to O10 and H18 moves from O10 to O7.", "unstable_mode_per_cm": "722i", "that_mode_mostly_changes": ["H5–O6"], "free_energy_at_25_C_kJ_per_mol": {"ωB97M-V": 69.0, "PBE0-D3(BJ)": 45.4, "r²SCAN-D4": 7.1, "LC-ωPBE-D3(BJ)": 86.8, "CCSD(T)": 55.2, "ωB97M-V in C-PCM": 74.8}, "energy_without_thermal_terms_by_ωB97M-V_kJ_per_mol": 5.7, "centre": "Si2", "centre's_charge": 1.6, "centre's_neighbours": [{"atoms": "Si2–H5", "group": "H, which leaves", "length_ang": 1.606, "bond_order": 0.5, "charge": -0.13}, {"atoms": "Si2–N1", "group": "NH₂", "length_ang": 1.736, "bond_order": 0.78, "charge": -1.01, "hydrogen_bonds_accepted": 1, "angle_from_the_leaving_atom": 95}, {"atoms": "Si2–N3", "group": "NH₂", "length_ang": 1.735, "bond_order": 0.78, "charge": -1.03, "hydrogen_bonds_accepted": 1, "angle_from_the_leaving_atom": 99}, {"atoms": "Si2–N4", "group": "NH₃", "length_ang": 1.912, "bond_order": 0.47, "charge": -0.77, "hydrogen_bonds_accepted": 0, "angle_from_the_leaving_atom": 158}, {"atoms": "Si2–O6", "group": "O(O)", "length_ang": 1.686, "bond_order": 0.69, "charge": -0.58, "hydrogen_bonds_accepted": 0, "angle_from_the_leaving_atom": 61}], "other_changing_bonds": [{"atoms": "H5–O6", "length_ang": 1.67, "bond_order": 0.25}, {"atoms": "O6–O7", "length_ang": 1.754, "bond_order": 0.64}]}, "the products' complex"]}, "other_minima": [{"point": "intermediate 5", "what": "an adduct", "molecules": "SiH₁₁N₃O₃ + 2 H₂O", "free_energy_at_25_C_kJ_per_mol": {"ωB97M-V": -30.5, "PBE0-D3(BJ)": -36.5, "r²SCAN-D4": -52.1, "LC-ωPBE-D3(BJ)": -37.0, "CCSD(T)": -25.1, "ωB97M-V in C-PCM": -19.7}, "energy_without_thermal_terms_by_ωB97M-V_kJ_per_mol": -111.4, "centre": "Si2", "centre's_charge": 1.5, "centre's_neighbours": [{"atoms": "Si2–H5", "group": "H, which leaves", "length_ang": 1.507, "bond_order": 0.78, "charge": -0.27}, {"atoms": "Si2–N1", "group": "NH₃", "length_ang": 1.992, "bond_order": 0.43, "charge": -0.76, "hydrogen_bonds_accepted": 0, "angle_from_the_leaving_atom": 93}, {"atoms": "Si2–N3", "group": "NH₃", "length_ang": 1.992, "bond_order": 0.43, "charge": -0.76, "hydrogen_bonds_accepted": 0, "angle_from_the_leaving_atom": 93}, {"atoms": "Si2–N4", "group": "NH₃", "length_ang": 1.931, "bond_order": 0.46, "charge": -0.77, "hydrogen_bonds_accepted": 0, "angle_from_the_leaving_atom": 177}, {"atoms": "Si2–O7", "group": "O(O)", "length_ang": 1.773, "bond_order": 0.59, "charge": -0.64, "hydrogen_bonds_accepted": 0, "angle_from_the_leaving_atom": 86}, {"atoms": "Si2–O9", "group": "OH", "length_ang": 1.745, "bond_order": 0.59, "charge": -0.97, "hydrogen_bonds_accepted": 0, "angle_from_the_leaving_atom": 95}]}, {"point": "intermediate 6", "what": "an adduct", "molecules": "SiH₉N₃O + H₂O₂ + 2 H₂O", "free_energy_at_25_C_kJ_per_mol": {"ωB97M-V": -27.3, "PBE0-D3(BJ)": -35.7, "r²SCAN-D4": -45.0, "LC-ωPBE-D3(BJ)": -35.2, "CCSD(T)": -25.3, "ωB97M-V in C-PCM": -16.5}, "energy_without_thermal_terms_by_ωB97M-V_kJ_per_mol": -92.2, "centre": "Si2", "centre's_charge": 1.5, "centre's_neighbours": [{"atoms": "Si2–H5", "group": "H, which leaves", "length_ang": 1.485, "bond_order": 0.82, "charge": -0.23}, {"atoms": "Si2–N1", "group": "NH₃", "length_ang": 2.02, "bond_order": 0.41, "charge": -0.76, "hydrogen_bonds_accepted": 0, "angle_from_the_leaving_atom": 88}, {"atoms": "Si2–N3", "group": "NH₃", "length_ang": 2.014, "bond_order": 0.41, "charge": -0.76, "hydrogen_bonds_accepted": 0, "angle_from_the_leaving_atom": 88}, {"atoms": "Si2–N4", "group": "NH₂", "length_ang": 1.753, "bond_order": 0.75, "charge": -1.01, "hydrogen_bonds_accepted": 1, "angle_from_the_leaving_atom": 121}, {"atoms": "Si2–O9", "group": "O", "length_ang": 1.615, "bond_order": 0.87, "charge": -1.03, "hydrogen_bonds_accepted": 3, "angle_from_the_leaving_atom": 121}], "imaginary_modes_counted_as_real_per_cm": ["12i"]}, {"point": "intermediate 7", "what": "an adduct", "molecules": "SiH₁₀N₃O⁺ + HO₂⁻ + 2 H₂O", "free_energy_at_25_C_kJ_per_mol": {"ωB97M-V": -13.2, "PBE0-D3(BJ)": -22.3, "r²SCAN-D4": -34.7, "LC-ωPBE-D3(BJ)": -17.9, "CCSD(T)": -7.3, "ωB97M-V in C-PCM": -2.5}, "energy_without_thermal_terms_by_ωB97M-V_kJ_per_mol": -88.9, "centre": "Si2", "centre's_charge": 1.53, "centre's_neighbours": [{"atoms": "Si2–H5", "group": "H, which leaves", "length_ang": 1.483, "bond_order": 0.82, "charge": -0.23}, {"atoms": "Si2–N1", "group": "NH₃", "length_ang": 1.988, "bond_order": 0.44, "charge": -0.77, "hydrogen_bonds_accepted": 0, "angle_from_the_leaving_atom": 89}, {"atoms": "Si2–N3", "group": "NH₂", "length_ang": 1.738, "bond_order": 0.78, "charge": -1.02, "hydrogen_bonds_accepted": 1, "angle_from_the_leaving_atom": 122}, {"atoms": "Si2–N4", "group": "NH₃", "length_ang": 2.001, "bond_order": 0.42, "charge": -0.76, "hydrogen_bonds_accepted": 0, "angle_from_the_leaving_atom": 88}, {"atoms": "Si2–O9", "group": "OH", "length_ang": 1.637, "bond_order": 0.79, "charge": -0.98, "hydrogen_bonds_accepted": 0, "angle_from_the_leaving_atom": 117}]}], "ways_into_side_wells": [{"from": "intermediate 4", "to": "intermediate 7", "point": "saddle 7", "what": "Between the two ends of its descents, Si2–O6 breaks.", "unstable_mode_per_cm": "129i", "that_mode_mostly_changes": ["Si2–O6"], "free_energy_at_25_C_kJ_per_mol": {"ωB97M-V": 15.4, "PBE0-D3(BJ)": 15.1, "r²SCAN-D4": 1.8, "LC-ωPBE-D3(BJ)": 15.7, "CCSD(T)": 22.2, "ωB97M-V in C-PCM": 20.0}, "energy_without_thermal_terms_by_ωB97M-V_kJ_per_mol": -53.4, "centre": "Si2", "centre's_charge": 1.51, "centre's_neighbours": [{"atoms": "Si2–H5", "group": "H, which leaves", "length_ang": 1.49, "bond_order": 0.78, "charge": -0.26}, {"atoms": "Si2–N1", "group": "NH₃", "length_ang": 1.983, "bond_order": 0.44, "charge": -0.76, "hydrogen_bonds_accepted": 0, "angle_from_the_leaving_atom": 88}, {"atoms": "Si2–N3", "group": "NH₂", "length_ang": 1.751, "bond_order": 0.76, "charge": -1.06, "hydrogen_bonds_accepted": 0, "angle_from_the_leaving_atom": 110}, {"atoms": "Si2–N4", "group": "NH₃", "length_ang": 1.985, "bond_order": 0.44, "charge": -0.76, "hydrogen_bonds_accepted": 0, "angle_from_the_leaving_atom": 88}, {"atoms": "Si2–O6", "group": "O(O)", "length_ang": 2.426, "bond_order": 0.19, "charge": -0.54, "hydrogen_bonds_accepted": 2, "angle_from_the_leaving_atom": 68}, {"atoms": "Si2–O9", "group": "OH", "length_ang": 1.691, "bond_order": 0.67, "charge": -0.96, "hydrogen_bonds_accepted": 0, "angle_from_the_leaving_atom": 147}]}, {"from": "an adduct", "to": "intermediate 5", "point": "saddle 8", "what": "Between the two ends of its descents, Si2–O7 forms, H14 moves from O6 to N3, H17 moves from O7 to O8 and H21 moves from O8 to N1.", "unstable_mode_per_cm": "1087i", "that_mode_mostly_changes": ["N1–H21", "O8–H21"], "free_energy_at_25_C_kJ_per_mol": {"ωB97M-V": 47.4, "PBE0-D3(BJ)": 33.3, "r²SCAN-D4": 16.2, "LC-ωPBE-D3(BJ)": 37.4, "CCSD(T)": 56.6, "ωB97M-V in C-PCM": 56.7}, "energy_without_thermal_terms_by_ωB97M-V_kJ_per_mol": -24.2, "centre": "Si2", "centre's_charge": 1.5, "centre's_neighbours": [{"atoms": "Si2–H5", "group": "H, which leaves", "length_ang": 1.499, "bond_order": 0.78, "charge": -0.27}, {"atoms": "Si2–N1", "group": "NH₂", "length_ang": 1.874, "bond_order": 0.58, "charge": -0.88, "hydrogen_bonds_accepted": 1, "angle_from_the_leaving_atom": 91}, {"atoms": "Si2–N3", "group": "NH₃", "length_ang": 1.922, "bond_order": 0.48, "charge": -0.78, "hydrogen_bonds_accepted": 0, "angle_from_the_leaving_atom": 163}, {"atoms": "Si2–N4", "group": "NH₃", "length_ang": 1.968, "bond_order": 0.46, "charge": -0.76, "hydrogen_bonds_accepted": 0, "angle_from_the_leaving_atom": 90}, {"atoms": "Si2–O7", "group": "OH(O)", "length_ang": 2.045, "bond_order": 0.35, "charge": -0.44, "hydrogen_bonds_accepted": 0, "angle_from_the_leaving_atom": 81}, {"atoms": "Si2–O9", "group": "OH", "length_ang": 1.719, "bond_order": 0.63, "charge": -0.95, "hydrogen_bonds_accepted": 0, "angle_from_the_leaving_atom": 101}], "other_changing_bonds": [{"atoms": "N1–H21", "length_ang": 1.299, "bond_order": 0.43}, {"atoms": "O7–H17", "length_ang": 1.036, "bond_order": 0.63}, {"atoms": "O8–H17", "length_ang": 1.515, "bond_order": 0.21}, {"atoms": "O8–H21", "length_ang": 1.217, "bond_order": 0.43}]}, {"from": "intermediate 3", "to": "intermediate 5", "point": "saddle 9", "what": "Between the two ends of its descents, H18 moves from O9 to O8 and H21 moves from O8 to N1.", "unstable_mode_per_cm": "1091i", "that_mode_mostly_changes": ["N1–H21", "O8–H21"], "free_energy_at_25_C_kJ_per_mol": {"ωB97M-V": 58.5, "PBE0-D3(BJ)": 41.7, "r²SCAN-D4": 22.8, "LC-ωPBE-D3(BJ)": 46.5, "CCSD(T)": 69.5, "ωB97M-V in C-PCM": 70.3}, "energy_without_thermal_terms_by_ωB97M-V_kJ_per_mol": -14.0, "centre": "Si2", "centre's_charge": 1.49, "centre's_neighbours": [{"atoms": "Si2–H5", "group": "H, which leaves", "length_ang": 1.5, "bond_order": 0.78, "charge": -0.28}, {"atoms": "Si2–N1", "group": "NH₂", "length_ang": 1.865, "bond_order": 0.58, "charge": -0.88, "hydrogen_bonds_accepted": 1, "angle_from_the_leaving_atom": 91}, {"atoms": "Si2–N3", "group": "NH₃", "length_ang": 1.944, "bond_order": 0.48, "charge": -0.77, "hydrogen_bonds_accepted": 0, "angle_from_the_leaving_atom": 90}, {"atoms": "Si2–N4", "group": "NH₃", "length_ang": 1.999, "bond_order": 0.43, "charge": -0.76, "hydrogen_bonds_accepted": 0, "angle_from_the_leaving_atom": 90}, {"atoms": "Si2–O7", "group": "O(O)", "length_ang": 1.748, "bond_order": 0.6, "charge": -0.64, "hydrogen_bonds_accepted": 0, "angle_from_the_leaving_atom": 179}, {"atoms": "Si2–O9", "group": "OH₂", "length_ang": 1.916, "bond_order": 0.42, "charge": -0.74, "hydrogen_bonds_accepted": 0, "angle_from_the_leaving_atom": 88}], "other_changing_bonds": [{"atoms": "N1–H21", "length_ang": 1.301, "bond_order": 0.43}, {"atoms": "O8–H18", "length_ang": 1.539, "bond_order": 0.2}, {"atoms": "O8–H21", "length_ang": 1.217, "bond_order": 0.43}, {"atoms": "O9–H18", "length_ang": 1.032, "bond_order": 0.64}]}], "net_reaction": {"about": "That bond's reaction with the neutral reagent, between separate molecules in the continuum with no explicit water, each at 1 mol/L but for water, which is pure. The path's own products may differ from these, as by taking up water. Against eight measured equilibria, ωB97M-V's net reactions are 28 kJ/mol (109%) too favourable for the four in which HF replaces a borate's OH, and 6 (47%) off on average for the rest.", "smiles": "N[SiH](N)N + OO >> N[Si](N)(N)O + O", "free_energy_at_25_C_kJ_per_mol": {"ωB97M-V": -446.6, "PBE0-D3(BJ)": -439.7, "r²SCAN-D4": -443.5, "LC-ωPBE-D3(BJ)": -447.8, "CCSD(T)": -457.9, "ωB97M-V in C-PCM": -443.3}, "energy_without_thermal_terms_by_ωB97M-V_kJ_per_mol": -465.5}, "other_saddles_or_held_points": {"about": "These are the structures' own B3LYP-D4 energies, with no thermal terms, above the reactants' complex. None is on the paths above.", "list": [{"between": ["intermediate 7", "intermediate 6"], "is_a_saddle": true, "energy_kJ_per_mol": -33.8, "changing_bonds_ang": ["O–H 1.19", "O–H 1.22"]}, {"between": ["intermediate 7", "an adduct"], "is_a_saddle": true, "energy_kJ_per_mol": 0.5, "changing_bonds_ang": ["N–H 1.27", "O–H 1.03", "O–H 1.53", "O–H 1.25"]}, {"between": ["intermediate 6", "an adduct"], "is_a_saddle": true, "energy_kJ_per_mol": 5.7, "changing_bonds_ang": ["N–H 1.26", "O–H 1.26", "O–H 1.68"]}, {"between": ["the reactants' complex", "an adduct"], "is_a_saddle": true, "energy_kJ_per_mol": 55.0, "changing_bonds_ang": ["Si–O 2.35", "O–H 1.47", "O–H 1.05"]}]}, "starts_in_the_search": 9233, "doubts": ["Some of these results are doubtful; see the notes after them."], "series": ["Si–H, with H or NH₂ on the centre, in which what changes is the number of NH₂ groups on the centre", "Si(NH₂)₃–H with each etchant"], "structures_ang": {"the separate cluster": ["N -0.957 -1.226 -0.567", "Si -0.225 0.054 0.326", "N 1.345 -0.525 0.710", "N 0.040 1.616 -0.352", "H -1.967 -1.214 -0.706", "H -0.493 -1.598 -1.395", "H -1.186 0.306 1.435", "H 2.038 0.096 1.121", "H 1.480 -1.484 1.021", "H -0.754 2.248 -0.451", "H 0.678 1.726 -1.140"], "the reactants' complex": ["N -1.264 0.506 1.399", "Si -1.316 -1.067 0.658", "N -2.082 -0.780 -0.875", "N 0.289 -1.666 0.504", "H -2.016 -2.083 1.485", "O 1.792 1.876 0.636", "O 0.469 2.389 0.373", "O 1.868 -0.268 2.509", "O -0.308 0.420 -2.696", "O 2.199 0.600 -1.670", "H -0.937 0.511 2.368", "H -2.140 1.033 1.365", "H -2.902 -0.169 -0.864", "H -2.321 -1.615 -1.414", "H 0.887 -1.277 -0.228", "H 0.420 -2.676 0.553", "H 1.999 1.375 -0.207", "H -0.137 1.661 0.721", "H 1.874 0.557 1.979", "H 1.341 -0.872 1.937", "H -0.946 0.033 -2.033", "H -0.624 1.323 -2.851", "H 2.563 -0.295 -1.595", "H 1.289 0.486 -2.054"], "saddle 1": ["N -2.449 1.524 0.967", "Si -0.932 0.978 0.421", "N -0.470 -0.554 1.337", "N 0.228 2.129 0.882", "H -1.122 0.541 -0.970", "O 1.511 -0.137 -0.679", "O 2.197 -0.657 0.506", "O 2.958 1.855 -1.549", "O -1.595 -2.774 -0.084", "O 0.423 -2.213 -1.794", "H -3.312 1.181 0.552", "H -2.600 1.884 1.907", "H -0.960 -1.389 0.946", "H -0.704 -0.492 2.335", "H 1.206 1.993 0.644", "H -0.026 3.113 0.914", "H 0.163 -1.953 -2.690", "H 2.554 -1.512 0.212", "H 0.553 -0.741 1.257", "H 2.499 2.656 -1.255", "H 2.393 1.091 -1.199", "H -2.443 -2.536 -0.486", "H -0.915 -2.607 -0.791", "H 0.843 -1.379 -1.382"], "intermediate 1": ["N -0.880 -0.911 -2.486", "Si -0.480 -0.830 -0.812", "N -2.281 -1.682 -0.384", "N -0.926 0.510 0.234", "H 0.114 -2.012 -0.129", "O 1.345 0.976 -1.747", "O 1.214 -0.300 -1.051", "O 2.490 -0.021 1.413", "O 2.386 2.488 0.304", "O 0.045 -0.098 2.779", "H -0.267 -0.480 -3.173", "H -1.834 -0.976 -2.831", "H -2.392 -1.814 0.626", "H -3.097 -1.148 -0.703", "H -0.390 1.365 0.087", "H -0.381 0.131 1.901", "H 2.480 1.682 0.871", "H 2.103 -0.238 0.533", "H -2.353 -2.611 -0.809", "H -1.912 0.761 0.300", "H 1.715 3.030 0.746", "H 1.702 1.570 -1.035", "H 1.713 -0.063 2.018", "H -0.115 0.672 3.345"], "saddle 2": ["N -0.952 -1.350 1.875", "Si -0.670 0.376 1.241", "N -0.518 2.148 0.319", "N 1.066 0.306 1.339", "H -1.499 1.041 2.278", "O -1.944 -1.401 -0.326", "O -1.475 -0.021 -0.237", "O 0.987 1.750 -2.208", "O 1.912 -0.648 -1.241", "O -0.075 -2.467 -1.914", "H -1.582 -1.684 0.763", "H -1.541 -1.412 2.707", "H -0.083 2.845 0.931", "H 0.033 2.114 -0.559", "H 1.621 1.159 1.282", "H 1.646 -0.400 -0.321", "H -0.372 -2.374 -2.832", "H 1.750 2.316 -2.396", "H -1.444 2.512 0.078", "H 1.484 -0.330 2.015", "H -0.138 -1.951 2.019", "H 1.374 0.880 -1.933", "H -0.819 -2.093 -1.360", "H 1.239 -1.314 -1.520"], "intermediate 2": ["N -1.851 -0.715 -0.356", "Si -0.300 -1.030 0.346", "N 0.579 -0.772 -1.373", "N -1.143 -1.285 2.123", "H 0.239 -2.409 0.422", "O 1.597 0.945 0.433", "O 0.568 0.178 1.135", "O 3.385 -0.822 -0.206", "O -2.220 2.190 -0.312", "O 0.417 2.797 -0.919", "H -2.702 -0.999 0.125", "H -1.984 -0.800 -1.363", "H 1.595 -0.915 -1.282", "H 0.454 0.164 -1.772", "H -1.776 -2.093 2.130", "H -1.687 -0.476 2.444", "H 0.728 3.640 -0.559", "H -1.303 2.485 -0.526", "H 0.237 -1.449 -2.063", "H -0.434 -1.463 2.842", "H 4.091 -0.379 -0.700", "H 2.758 -0.078 0.087", "H 0.891 2.077 -0.368", "H -2.138 1.210 -0.287"], "saddle 3": ["N -0.140 2.515 -0.214", "Si -0.595 0.815 -0.227", "N -0.324 0.481 -2.111", "N 1.239 0.296 0.120", "H -2.068 1.111 -0.298", "O -0.128 -1.906 0.287", "O -1.114 -0.824 0.108", "O 0.339 -2.399 -2.215", "O -0.723 0.935 2.104", "O -0.106 -1.605 2.855", "H -0.866 3.177 0.054", "H 0.762 2.839 0.131", "H -1.183 0.696 -2.626", "H 0.410 1.067 -2.522", "H 1.179 -0.742 0.227", "H 1.605 0.691 0.989", "H 0.797 -1.719 3.187", "H -0.135 1.595 2.503", "H -0.094 -0.511 -2.315", "H 1.904 0.526 -0.623", "H 0.146 -2.307 -1.220", "H -0.368 -2.961 -2.565", "H -0.060 -1.831 1.862", "H -0.476 0.061 2.508"], "intermediate 3": ["N -1.370 -1.142 0.713", "Si -0.603 0.227 -0.199", "N 0.306 1.689 -1.141", "N -1.803 0.097 -1.799", "H -1.515 1.244 0.426", "O 1.686 -0.460 -1.651", "O 0.498 -0.929 -0.919", "O -0.333 -0.911 3.177", "O 0.696 0.635 1.227", "O 3.079 0.021 0.359", "H -1.205 -2.077 0.337", "H -2.382 -1.026 0.800", "H -0.276 2.200 -1.808", "H 0.699 2.377 -0.494", "H -1.293 0.089 -2.688", "H -2.488 0.857 -1.852", "H 3.433 -0.805 0.721", "H 0.464 0.149 2.063", "H 1.086 1.212 -1.644", "H -2.337 -0.776 -1.771", "H -0.797 -1.139 2.295", "H 0.222 -1.678 3.386", "H 2.580 -0.235 -0.543", "H 1.653 0.382 1.004"], "saddle 4": ["N -1.295 -1.275 0.737", "Si -0.607 0.142 -0.165", "N 0.201 1.662 -1.120", "N -1.804 -0.058 -1.768", "H -1.584 1.104 0.451", "O 1.728 -0.429 -1.598", "O 0.546 -0.959 -0.909", "O -0.255 -1.004 3.200", "O 0.662 0.606 1.225", "O 2.999 0.026 0.417", "H -1.070 -2.197 0.358", "H -2.312 -1.224 0.821", "H -0.432 2.144 -1.763", "H 0.560 2.367 -0.472", "H -1.291 -0.074 -2.656", "H -2.511 0.681 -1.841", "H 2.485 -0.192 -0.592", "H 0.464 0.115 2.065", "H 1.000 1.268 -1.652", "H -2.314 -0.945 -1.719", "H -0.712 -1.251 2.321", "H 0.359 -1.730 3.386", "H 3.533 0.823 0.289", "H 1.651 0.400 0.986"], "intermediate 4": ["N 0.044 -0.620 -2.141", "Si 0.439 -0.915 -0.202", "N 0.794 -1.120 1.756", "N -1.281 -0.435 0.191", "H 1.913 -1.097 -0.509", "O -0.104 1.780 0.247", "O 0.978 0.836 -0.081", "O -0.517 2.407 -2.394", "O 0.083 -2.624 -0.354", "O 0.536 1.730 2.914", "H -0.715 -1.214 -2.487", "H -0.199 0.357 -2.360", "H 1.755 -1.442 1.902", "H 0.697 -0.236 2.279", "H -1.965 -0.632 -0.539", "H -1.657 -0.831 1.052", "H 0.253 1.890 1.980", "H -1.444 2.655 -2.528", "H 0.186 -1.813 2.201", "H -0.872 1.065 0.304", "H 0.869 -0.850 -2.701", "H -0.418 2.322 -1.414", "H -0.247 1.929 3.448", "H 0.872 -3.142 -0.562"], "saddle 5": ["N 0.359 -2.130 1.068", "Si -0.100 -0.558 -0.095", "N -1.838 -0.966 0.061", "N -0.605 0.953 -1.273", "H 0.250 -1.449 -1.382", "O 2.613 0.509 0.138", "O 1.525 -0.538 -0.718", "O -3.137 0.777 1.783", "O 0.095 0.490 1.236", "O 1.930 2.613 -1.380", "H 1.333 -2.065 1.377", "H 0.267 -3.028 0.582", "H -2.048 -1.909 0.390", "H -2.380 -0.837 -0.796", "H -1.375 1.506 -0.888", "H 0.196 1.592 -1.395", "H 3.423 -0.009 0.004", "H 1.032 0.736 1.315", "H -2.642 0.147 1.178", "H -0.890 0.653 -2.210", "H -0.214 -2.185 1.915", "H -2.439 1.299 2.204", "H 2.306 1.853 -0.859", "H 2.340 2.545 -2.255"], "the products' complex": ["N -1.926 -0.162 1.001", "Si -0.106 0.551 0.623", "N 1.680 1.436 0.286", "N -0.794 1.525 -0.660", "H 1.993 -1.338 0.658", "O -0.625 -2.561 -1.293", "O 0.497 -0.905 0.338", "O -1.171 -0.296 -2.868", "O -0.138 1.147 2.198", "O 2.935 -1.629 0.893", "H -2.320 -0.645 0.188", "H -1.873 -0.856 1.751", "H 1.708 2.450 0.435", "H 2.410 1.025 0.876", "H -1.404 -2.931 -0.853", "H -1.771 1.804 -0.581", "H -0.204 -1.928 -0.610", "H -1.037 -1.156 -2.409", "H 1.978 1.270 -0.680", "H -0.264 2.316 -1.022", "H -2.612 0.539 1.297", "H -1.020 0.366 -2.148", "H 3.415 -1.621 0.052", "H 0.649 1.599 2.529"], "saddle 6": ["N 0.695 0.249 2.087", "Si -0.157 0.876 0.711", "N 0.001 2.508 0.144", "N 1.126 0.173 -0.522", "H -1.562 1.016 1.476", "O -1.510 0.086 0.089", "O -1.342 -0.743 -1.448", "O -1.129 1.891 -2.518", "O 0.368 -2.632 2.077", "O 0.312 -2.720 -0.727", "H 1.715 0.308 2.105", "H 0.332 0.514 3.003", "H 0.936 2.877 -0.034", "H -0.548 3.218 0.628", "H 1.152 -0.858 -0.517", "H 2.078 0.497 -0.315", "H 0.468 -1.651 2.131", "H -0.395 -2.115 -1.079", "H -1.276 0.946 -2.295", "H -2.275 -1.008 -1.503", "H 0.345 -2.800 1.112", "H 0.929 0.448 -1.490", "H 0.518 -3.343 -1.439", "H -0.781 2.264 -1.676"], "intermediate 5": ["N 0.003 -0.605 -2.113", "Si 0.535 -0.870 -0.212", "N 0.912 -1.030 1.738", "N -1.277 -0.406 0.267", "H 1.968 -1.159 -0.581", "O 0.024 1.859 0.198", "O 1.028 0.832 -0.140", "O -0.957 2.248 -2.166", "O 0.018 -2.535 -0.275", "O 0.326 1.733 2.773", "H -0.691 -1.282 -2.444", "H -0.360 0.345 -2.301", "H 1.909 -1.224 1.869", "H 0.712 -0.158 2.257", "H -1.977 -0.648 -0.438", "H -1.601 -0.812 1.148", "H 0.168 1.861 1.775", "H -0.378 2.852 -2.652", "H 0.406 -1.795 2.194", "H -1.234 0.634 0.365", "H 0.828 -0.723 -2.707", "H -0.561 2.185 -1.229", "H -0.547 1.829 3.181", "H 0.745 -3.131 -0.503"], "intermediate 6": ["N -1.792 -1.221 0.597", "Si -0.877 0.394 -0.198", "N -0.149 2.072 -1.042", "N -1.006 -0.334 -1.787", "H -1.979 1.220 0.359", "O 1.597 -1.909 -0.483", "O 1.581 -1.416 -1.848", "O 0.415 -0.683 3.167", "O 0.472 0.132 0.650", "O 2.562 1.737 0.782", "H -1.298 -2.098 0.398", "H -2.763 -1.345 0.291", "H -0.818 2.547 -1.657", "H 0.103 2.743 -0.311", "H -1.031 0.271 -2.607", "H -1.666 -1.098 -1.929", "H 3.156 1.321 1.423", "H 0.430 -0.390 2.208", "H 0.702 1.910 -1.591", "H 0.635 -1.096 -1.950", "H -1.813 -1.131 1.618", "H 0.548 -1.641 3.133", "H 1.765 1.126 0.736", "H 1.228 -1.113 0.039"], "intermediate 7": ["N 1.805 -0.288 -0.552", "Si 0.772 -0.456 1.137", "N 0.449 1.251 1.122", "N -0.155 -0.624 2.903", "H 1.986 -1.015 1.782", "O -2.565 -0.889 -1.529", "O -1.234 -1.427 -1.831", "O -1.650 1.676 -0.819", "O -0.292 -1.526 0.502", "O 0.035 0.595 -2.769", "H 2.135 -1.213 -0.846", "H 1.279 0.101 -1.355", "H 0.149 1.718 1.976", "H 1.069 1.872 0.603", "H -1.125 -0.290 2.885", "H -0.195 -1.609 3.183", "H -0.482 -0.250 -2.502", "H -1.086 1.571 -1.615", "H -1.010 1.534 -0.079", "H 0.321 -0.123 3.661", "H 2.644 0.290 -0.437", "H -2.360 0.019 -1.200", "H 0.134 0.570 -3.731", "H -0.624 -1.487 -0.488"], "saddle 7": ["N 0.742 1.804 1.066", "Si -0.071 0.878 -0.487", "N -0.379 2.388 -1.319", "N -0.955 -0.179 -1.916", "H -1.227 0.545 0.392", "O 0.272 -1.206 0.707", "O 1.561 -1.848 0.430", "O -1.526 -2.781 -0.402", "O 1.456 0.416 -1.049", "O 0.764 -0.446 3.161", "H 1.618 2.284 0.837", "H 0.108 2.503 1.467", "H 1.320 -2.632 -0.094", "H -1.107 2.431 -2.029", "H -0.456 -0.146 -2.809", "H -1.913 0.143 -2.090", "H -0.075 -0.298 3.622", "H -1.091 -3.632 -0.559", "H -0.372 3.260 -0.796", "H -1.033 -1.168 -1.641", "H 0.944 1.134 1.822", "H 1.768 -0.426 -0.661", "H -0.852 -2.228 0.098", "H 0.506 -0.795 2.251"], "saddle 8": ["N 0.698 -1.487 -1.386", "Si -0.604 -0.574 -0.394", "N 0.317 -0.987 1.241", "N -1.804 0.537 0.701", "H -1.099 0.117 -1.630", "O 1.459 1.331 0.801", "O 0.600 1.079 -0.362", "O 2.241 0.337 -2.132", "O -1.752 -1.844 -0.241", "O -0.280 2.578 2.265", "H 1.196 -2.250 -0.919", "H 0.262 -1.903 -2.214", "H -0.300 -1.072 2.052", "H 0.977 -0.181 1.406", "H -2.344 -0.020 1.372", "H -1.349 1.298 1.235", "H 1.284 0.950 -1.129", "H 2.009 0.589 -3.038", "H 0.860 -1.853 1.200", "H -2.491 0.984 0.086", "H 1.554 -0.626 -1.845", "H -1.528 -2.654 -0.719", "H 0.462 2.164 1.707", "H -0.370 3.487 1.945"], "saddle 9": ["N -1.343 -1.149 0.767", "Si -0.566 0.261 -0.175", "N 0.315 1.701 -1.138", "N -1.806 0.081 -1.733", "H -1.506 1.246 0.454", "O 1.685 -0.455 -1.642", "O 0.501 -0.919 -0.900", "O -0.332 -0.857 3.039", "O 0.678 0.624 1.237", "O 3.084 0.008 0.382", "H -1.153 -2.077 0.383", "H -2.360 -1.053 0.824", "H -0.273 2.202 -1.808", "H 0.716 2.398 -0.506", "H -1.308 0.018 -2.627", "H -2.471 0.858 -1.811", "H 3.427 -0.823 0.740", "H 0.410 0.088 2.076", "H 1.091 1.212 -1.642", "H -2.366 -0.774 -1.664", "H -0.878 -1.109 1.981", "H 0.227 -1.616 3.261", "H 2.593 -0.238 -0.519", "H 1.635 0.374 1.022"]}, "notes_on_the_results": {"doubts": ["For saddle 1: the surface is so flat that the vibrations don't confirm it as a saddle."]}, "run_times": ["search by a learned potential (OrbMol-v2) plus a model of solvation (24 atoms): 680 s on 32 vCPUs (AMD EPYC).", "convergence of saddles, with the descents to their ends, by B3LYP-D4 in C-PCM water, in PySCF, 15 runs (24 atoms): 131 to 866 s each on 8 vCPUs (AMD EPYC, Intel Xeon).", "relaxation of the lowest candidates by B3LYP-D4 in C-PCM water, in PySCF, 9 runs (24 atoms): 155 to 630 s each on 8 vCPUs (AMD EPYC, Intel Xeon).", "vibrations by B3LYP-D4 in C-PCM water, in PySCF, 18 runs (24 atoms): 351 to 666 s each on 16 vCPUs (AMD EPYC, Intel Xeon).", "def2-TZVPD single points in PySCF, in four functionals in SMD water, and in ωB97M-V also in C-PCM and a vacuum, 25 runs (3 to 24 atoms): 18 to 800 s each on 4 vCPUs (AMD EPYC, Intel Xeon).", "search by a learned potential (OrbMol-v2) plus a model of solvation, 4 runs (11 to 13 atoms): 99 to 167 s each on 16 vCPUs (AMD EPYC).", "relaxation of the lowest candidates by B3LYP-D4 in C-PCM water, in PySCF, 5 runs (3 to 13 atoms): 17 to 146 s each on 4 vCPUs (AMD EPYC).", "vibrations by B3LYP-D4 in C-PCM water, in PySCF, 5 runs (3 to 13 atoms): 7 to 191 s each on 4 vCPUs (AMD EPYC, Intel Xeon).", "search by a learned potential (OrbMol-v2) plus a model of solvation, 2 runs (3 to 4 atoms): 10 to 60 s each on 4 vCPUs (AMD EPYC)."]}